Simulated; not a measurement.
{"formula": "Ca4Bi6O13", "space_group": "Amm2", "property": "spin–orbit splittings at the band edges", "method": {"name": "r²SCAN with spin–orbit coupling", "program": "dft", "known_error": "In our tests on 11 semiconductors with no atom heavier than tellurium, r²SCAN's split-off energies were typically 5% under the measured ones (in Carrier and Wei, arXiv:cond-mat/0403409), while its gaps are usually too narrow, and its spin splittings have had only one test against measurement (Sakano et al., arXiv:1205.3005)."}, "notes": ["The bands, and so the gap, were made self-consistent with spin–orbit coupling, with no atom moved.", "Coordinates of k are in the reciprocal axes of the conventional cell.", "The remaining notes are on the crystal's structure and ground state.", "With spin–orbit coupling a gap in r²SCAN is usually too narrow, so it needn't be nearer the real one than the gap without."], "values": {"r²SCAN_gap_without_the_coupling_eV": 2.27, "r²SCAN_gap_with_the_coupling_eV": 2.15, "valence_top_at": "Γ", "conduction_bottom_at": "near k = (0, 0.33, 0)", "valence_spin_splitting_meV": 0, "valence_spin_splitting_coefficient_α_eV_Å": 0.09, "conduction_spin_splitting_meV": 22, "conduction_spin_splitting_coefficient_α_eV_Å": 0.86}, "measured": ["Measured: band gap 2.82 eV (powder, diffuse reflectance)."], "structure": {"cell": {"a": 7.229, "b": 17.473, "c": 5.935}, "sites": [["Ca", "8f", 0.2469, 0.2147, 0], ["Bi", "4c", 0.2723, 0, 0.0707], ["Bi", "4d", 0, 0.1118, 0.5495], ["Bi", "4e", 0.5, 0.1136, 0.558], ["O", "2a", 0, 0, 0.168], ["O", "4d", 0, 0.217, 0.7156], ["O", "4e", 0.5, 0.2203, 0.706], ["O", "8f", 0.2433, 0.1536, 0.3559], ["O", "8f", 0.267, 0.0895, 0.8401]], "relaxed_in": "r²SCAN", "starting_structure": "a calculated one from the Materials Project"}, "ground_state": {"method": "r²SCAN", "program": "dft", "energy_above_hull_meV_per_atom": 4, "magnetic_order": "none"}, "notes_on_the_results": {"notes": ["Without the coupling, neither edge is a threefold level that lies clear of the other bands, so no split-off energy is given.", "Spins at the valence edge: the band's two branches lie within 1 meV of each other. Near Γ they part by 2αk, with a linear coefficient α of 0.09 eV Å along [0 1 0] and next to nothing across it. The spins keep mostly to one axis, along [1 0 0]. Their component along it makes up 93% of their squared length, with each direction of k weighted by its splitting squared. Rashba's pattern makes up 76% of the spins' squared length, with the same weights.", "Spins at the conduction edge: the band's two branches lie 22 meV apart. The edge lies 0.120 Å⁻¹ from Γ, where time reversal makes them meet, and 7.6 meV lower than the band there. Near Γ they part by 2αk, with a linear coefficient α of 0.86 eV Å along [1 0 0], 0.11 along [0 1 0], and next to nothing at right angles to both. The edge's offset is partly in a direction with less splitting, and parts the levels only as 0.016 Å⁻¹ would at the largest α. The spins keep mostly to one axis, along [0 1 0]. Their component along it makes up 99% of their squared length, with each direction of k weighted by its splitting squared. Rashba's pattern makes up 38% of the spins' squared length, with the same weights.", "The remaining notes are on the crystal's structure and ground state.", "The crystal's relaxation began in space group Pm with 23 atoms in the primitive cell, and ended within 0.03 Å of the higher symmetry of space group Amm2.", "Without spin–orbit coupling, a wide gap in r²SCAN of an oxide of Bi is typically within about 10% of the measured edge of absorption."]}, "run_times": {"this_property": ["r²SCAN+SOC single point with band energies (23 atoms, 24 k-points, with a search for the band edges over many further k-points): 1.8 min on 16 vCPUs (AMD EPYC)."]}}